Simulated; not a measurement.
{"formula": "Bi2O2(SeO3)", "space_group": "Aem2", "property": "core-level binding energy in X-ray photoemission", "of": {"line": "Bi 4f7/2"}, "method": {"name": "HSE06 without the valence electrons' spin–orbit coupling, with a core electron taken out of one atom in a supercell of 64 atoms, and the valence electrons relaxed (ΔSCF)", "program": "dft", "known_error": "In our tests without moments, this calculation in HSE06 put 15 measured lines of elements past Ti too low by 0.4 to 2.8 eV, so only differences between one element's crystals should be set against measurements."}, "notes": ["The hole leaves the supercell charged. The DFT code adds 0.42 eV for its periodic images, with the electrons' permittivity of 4.5 to 5.1 that it gives in r²SCAN.", "Counted from the valence band's top, an energy tells as much of that top as of the atom's charge, and a spectrum that is counted from the Fermi level would lie higher.", "The sites of Bi are numbered as the structure lists them, and a value without a site is the mean over its atoms.", "The energies are the calculation's own, with no measured line to set their scale. In the supercell, the DFT code's search for a lower state of the electrons was off. Satellites, vibrations and surfaces are left out.", "The remaining notes are on the crystal's structure and ground state.", "Without spin–orbit coupling, a wide gap in r²SCAN+rVV10 of an oxide of Bi is typically within about 10% of the measured edge of absorption.", "With spin–orbit coupling a gap in r²SCAN+rVV10 is usually too narrow, so it needn't be nearer the real one than the gap without."], "caution": "The crystal's structure or ground state is in some doubt; see the notes after the results.", "values": {"binding_energy_from_the_valence_band_top_eV": 155.39, "binding_energy_from_the_valence_band_top_by_site_eV": {"Bi1": 155.35, "Bi2": 155.51, "Bi3": 155.36}, "counted_from": "the valence band's top"}, "structure": {"cell": {"a": 11.324, "b": 16.244, "c": 5.475}, "sites": [["Bi", "4c", 0.1193, 0.25, 0], ["Bi", "4c", 0.379, 0.25, 0.4682], ["Bi", "8d", 0.1113, 0.0851, 0.4653], ["Se", "8d", 0.3599, 0.0852, 0.9533], ["O", "4a", 0, 0, 0.2499], ["O", "4c", 0.2045, 0.25, 0.3635], ["O", "8d", 0.0109, 0.1625, 0.1958], ["O", "8d", 0.2301, 0.0548, 0.0796], ["O", "8d", 0.3029, 0.1565, 0.7525], ["O", "8d", 0.4221, 0.1452, 0.1732]], "relaxed_in": "r²SCAN+rVV10", "starting_structure": "a measured one from the Crystallography Open Database"}, "ground_state": {"method": "r²SCAN+rVV10", "program": "dft", "energy_above_hull_meV_per_atom": 0, "magnetic_order": "none"}, "notes_on_the_results": {"notes": ["The same calculation in plain r²SCAN gives a mean of 157.08 eV. Part of that difference is the core's own, and alike in all of the element's crystals.", "The remaining notes are on the crystal's structure and ground state.", "The ground state's band edges weren't searched for again with spin–orbit coupling, so its gap with that may be too wide."]}, "run_times": {"this_property": ["HSE06 single point (32 atoms, 8 k-points): 31 s on 16 vCPUs (AMD EPYC).", "r²SCAN DFPT permittivity and Born charges with their ground state (32 atoms, 24 k-points, further k-points of its own for the field's response): 43 s on 16 vCPUs (AMD EPYC).", "pydefect, image-charge correction: 2 s on 4 vCPUs (Intel Xeon).", "HSE06 ΔSCF core-level binding energy from a ground state and a spin-polarised core-hole run, 3 runs (64 atoms, 4 k-points): 15 to 16 min each on 32 vCPUs (AMD EPYC), summing to 46 min.", "r²SCAN+rVV10 single point (32 atoms, 8 k-points): 20 s on 4 vCPUs (AMD EPYC).", "r²SCAN single point (32 atoms, 8 k-points): 11 s on 4 vCPUs (AMD EPYC).", "r²SCAN ΔSCF core-level binding energy from a ground state and a spin-polarised core-hole run, 3 runs (64 atoms, 4 k-points): 34 to 45 s each on 16 vCPUs (AMD EPYC), summing to 2.0 min.", "Together these used 25 vCPU-hours."]}}